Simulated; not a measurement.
{"formula": "NbO2", "space_group": "C2/m", "property": "Seebeck coefficient against doping and temperature", "of": {"carriers": "holes"}, "method": {"name": "Boltzmann equation at a constant relaxation time, on HSE06's bands with spin–orbit coupling, as our own script fitted them to its levels and r²SCAN's", "program": "The DFT code and BoltzTraP2 26.3.1", "known_error": "In our tests on five undoped semimetals at 300 K, it had the wrong sign in two, and missed the measured coefficients by 8 to 79 μV/K, while it gave another, Fe₂VAl, a false gap of about 1 eV. In later tests with the DFT code on ScAs and WSi₂, whose bands overlap by over 1 eV, it had the right signs, and missed their small coefficients by up to 7 μV/K. In our tests on 16 doped crystals with gaps under 1 eV in r²SCAN, it missed 66 measured coefficients by 20 μV/K in the median, and nine in ten by under 70."}, "notes": ["BoltzTraP2 interpolated the bands from 260 k-points that symmetry leaves distinct, and misses further points near the edges by about 1 meV.", "The undoped values hang on the gap, and the coefficient above all on the assumption that electrons and holes have the same relaxation time.", "Each mass is that of one parabolic band with as many holes and the same conductivity or Seebeck coefficient. Those are of the holes alone, and count the undoped crystal's own among them.", "The values without an axis are for grains of all orientations side by side. In so low a symmetry the axes are the conductivity's principal ones, which are found anew at each doping and temperature.", "While one sign of carrier conducts, the coefficient depends on how the relaxation time changes with energy, and not on its length. The second set of values has scattering in proportion to the density of states, which in doped crystals missed measurements by more, nearly always falling short, and sometimes had the wrong sign.", "Doping only moves the Fermi level in the static crystal's bands, which is crude at 10²¹ per cm³. Phonon drag and polarons are left out, and whether the crystal can be so doped or so heated isn't calculated."], "caution": "Some of these results are doubtful; see the notes after them.", "structure": {"cell": {"a": 13.191, "b": 3.87, "c": 6.842, "beta": 111.56}, "sites": [["Nb", "4i", 0.0892, 0, 0.1561], ["Nb", "4i", 0.1932, 0, 0.7659], ["O", "4i", 0.0641, 0, 0.8335], ["O", "4i", 0.1387, 0, 0.4868], ["O", "4i", 0.2654, 0, 0.1548], ["O", "4i", 0.3611, 0, 0.8276]], "relaxed_in": "r²SCAN", "starting_structure": "a calculated one from the Alexandria database"}, "values": {"net_doping_per_cm3": [1e+18, 1e+19, 1e+20, 1e+21], "seebeck_coefficient_microvolt_per_K": {"300 K": [576, 450, 257, 99], "600 K": [-118, -5, 306, 158], "900 K": [-130, -118, 15, 169]}, "seebeck_coefficient_with_scattering_by_density_of_states_microvolt_per_K": {"300 K": [431, 388, 198, 31], "600 K": [-263, -211, 187, 95], "900 K": [-214, -211, -158, 100]}, "seebeck_coefficient_by_axis_microvolt_per_K": {"best conducting": {"300 K": [612, 446, 251, 84], "600 K": [-238, -148, 310, 140], "900 K": [-203, -195, -81, 161]}, "second": {"300 K": [506, 468, 280, 134], "600 K": [-12, 122, 303, 186], "900 K": [-51, -35, 110, 181]}, "third": {"300 K": [547, 442, 248, 87], "600 K": [-12, 44, 295, 159], "900 K": [-59, -50, 42, 170]}}, "conductivity_over_relaxation_time_1e18_per_ohm_m_s": {"300 K": [0.014, 0.13, 1.2, 9.5], "600 K": [0.37, 0.35, 0.87, 6.9], "900 K": [1.7, 1.7, 1.6, 5.3]}, "conductivity_over_relaxation_time_by_axis_1e18_per_ohm_m_s": {"best conducting": {"300 K": [0.025, 0.24, 2.3, 17], "600 K": [0.52, 0.45, 1.5, 11], "900 K": [2.7, 2.6, 2.1, 8.0]}, "second": {"300 K": [0.01, 0.087, 0.85, 8.0], "600 K": [0.43, 0.44, 0.79, 6.8], "900 K": [1.8, 1.8, 1.9, 5.6]}, "third": {"300 K": [0.0062, 0.056, 0.54, 3.8], "600 K": [0.15, 0.15, 0.37, 2.8], "900 K": [0.67, 0.66, 0.65, 2.2]}}, "undoped_seebeck_coefficient_microvolt_per_K": {"300 K": -131, "600 K": -130, "900 K": -131}, "undoped_seebeck_coefficient_with_scattering_by_density_of_states_microvolt_per_K": {"300 K": -390, "600 K": -268, "900 K": -214}, "undoped_seebeck_coefficient_by_axis_microvolt_per_K": {"best conducting": {"300 K": 62, "600 K": -246, "900 K": -204}, "second": {"300 K": -400, "600 K": -28, "900 K": -53}, "third": {"300 K": 77, "600 K": -19, "900 K": -60}}, "undoped_conductivity_over_relaxation_time_1e18_per_ohm_m_s": {"300 K": 0.0058, "600 K": 0.37, "900 K": 1.7}, "undoped_conductivity_over_relaxation_time_by_axis_1e18_per_ohm_m_s": {"best conducting": {"300 K": 0.0074, "600 K": 0.53, "900 K": 2.7}, "second": {"300 K": 0.0073, "600 K": 0.43, "900 K": 1.8}, "third": {"300 K": 0.0026, "600 K": 0.15, "900 K": 0.67}}, "undoped_carriers_of_each_sign_per_cm3": {"300 K": 1.8e+17, "600 K": 1.4e+19, "900 K": 7.9e+19}, "fermi_level_below_the_valence_band_top_eV": {"300 K": [-0.13, -0.07, -0.01, 0.08], "600 K": [-0.2, -0.18, -0.09, 0.04], "900 K": [-0.22, -0.21, -0.17, -0.01]}, "conductivity_mass_in_electron_masses": {"300 K": [2.2, 2.2, 2.3, 3.0], "600 K": [3.4, 3.4, 3.4, 4.1], "900 K": [4.8, 4.8, 4.9, 5.5]}, "seebeck_mass_in_electron_masses": {"300 K": [3.3, 3.3, 3.3, 3.5], "600 K": [3.4, 3.4, 3.4, 3.3], "900 K": [3.0, 3.0, 3.0, 2.7]}, "highest_power_factor_over_relaxation_time_1e10_W_per_m_K2_s": {"300 K": 10, "600 K": 17, "900 K": 15}, "doping_at_that_power_factor_per_cm3": {"300 K": 4e+20, "600 K": 8e+20, "900 K": 1e+21}, "seebeck_coefficient_at_that_power_factor_microvolt_per_K": {"300 K": 155, "600 K": 178, "900 K": 169}, "gap_of_these_bands_eV": 0.33}, "ground_state": {"method": "r²SCAN", "program": "dft", "energy_above_hull_meV_per_atom": 47, "magnetic_order": "none"}, "notes_on_the_results": {"notes": ["The bands are r²SCAN's, corrected by a fit to HSE06's own levels at 43 k-points. Near the edges the fit misses a point that is left out of it by about 5 meV, on average.", "The bands have a gap of 0.33 eV, against an overlap of 0.04 eV in r²SCAN with spin–orbit coupling. HSE06 was made self-consistent on a thin k-mesh, which can widen a narrow gap by about 0.05 eV.", "Within 0.3 eV of their top, the valence bands have maxima at a point near k = (0, 0.13, 0.5) (2 valleys). Here k is in the reciprocal axes of the conventional cell. Valleys with a barrier of under 15 meV between them count as one.", "If the real crystal has a gap, even HSE06 may leave it too narrow or closed, since the structure was relaxed without one, which can move the bonds that set it.", "The undoped crystal's own electrons and holes change the coefficient by 10 μV/K or more up to 10¹⁸ per cm³ at 300 K, up to 10²⁰ at 600 K and up to 10²¹ at 900 K, and the second set's often at heavier doping and lower temperature too. Those values, of which some even have their sign reversed, hang on the gap, and on giving electrons and holes the same relaxation time.", "The highest power factor is sought among the dopings of 10¹⁷ to 10²¹ per cm³ that give the coefficient the carriers' own sign, and leave the Fermi level within 0.5 eV of the gap. At 900 K it is still rising at one of those limits.", "The remaining notes are on the crystal's structure and ground state.", "The crystal lies 47 meV per atom above another structure of this formula, one from the Materials Project in space group I4_1/a.", "The ground state's bands, in r²SCAN, touch or overlap only slightly, and that functional can close a real gap."]}, "run_times": {"this_property": ["r²SCAN+SOC single point with band energies, 4 runs (12 atoms, 384 k-points): from 19 s (bands at 12 k-points) to 36 s (bands at 115 k-points) on 16 vCPUs (AMD EPYC), summing to 2.0 min.", "Gaussian-process model of a hybrid's correction to the bands, 3 runs: 1 s each on 4 vCPUs (AMD EPYC), summing to 3 s.", "HSE06+SOC single point with band energies, 2 runs (12 atoms, 30 k-points, light settings): 84 s (bands at 18 k-points) and 93 s (bands at 13 k-points) on 16 vCPUs (AMD EPYC).", "BoltzTraP2, band interpolation and Boltzmann transport (12 atoms, 4 bands, 260 irreducible k-points): 3 s on 4 vCPUs (AMD EPYC).", "BoltzTraP2, band interpolation and search for valleys (12 atoms, 4 bands, 260 irreducible k-points): 2 s on 4 vCPUs (AMD EPYC).", "Together these used 80 vCPU-minutes."]}}